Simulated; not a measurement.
{"formula": "BiCoRuO6", "space_group": "P312", "property": "optical response and colour of a metal", "method": {"name": "r²SCAN+U (U = 2.3 eV on Co)", "program": "dft", "known_error": "In our tests on 21 metals, its reflectance near 633 nm missed the measured one by 4 percentage points in the median, but by 19 to 28 in copper, TiN and AuAl₂, and in an earlier test by 38 in VN."}, "notes": ["The spectrum is that of independent particles, without local fields or spin–orbit coupling. The free electrons' damping isn't calculated, but taken as 0.1 eV. The transitions between bands are smeared by 0.1 eV, and their lifetimes, which would smooth peaks and dips, are left out.", "A reflectance is a flat surface's at normal incidence, and the colour is that of its mirror reflection in daylight. They and ε are means over polarisations. The film is free-standing and has that mean ε, and the sunlight is AM1.5G. The sphere is far smaller than the wavelength, and a value for a range is a mean over photon energy. The dip is the lowest clear local minimum from 390 to 750 nm, and its place is only rough.", "These are the figures of the magnetic order that is given, and can change much with that order. The plasma energy and colour can be far off if the moments are false.", "The lowest plasmon is taken as the first energy at which ε₁ rises through zero with an ε₂ under 2, or under 5 if that zero is sharp. The strongest peak of energy loss can lie far higher. Over 8 eV ε₁ often grazes zero, so the plasmon can be many eV wide, and another zero could have counted. Its energy hasn't been tested against measurement.", "The remaining notes are on the crystal's structure and ground state.", "The magnetic orders were compared without spin–orbit coupling, which is strong on Ru, and can change which is lowest.", "r²SCAN+U can choose the wrong magnetic order, or give one to a crystal that really has none."], "caution": "The crystal's structure or ground state is in some doubt; see the notes after the results.", "values": {"unscreened_plasma_energy_of_free_electrons_eV": 1.63, "polarisation_of_plasmon_and_onset": "none, as they are those of the mean ε", "lowest_plasmon_eV": 10.25, "interband_onset_eV": null, "reflectance_percent": {"450 nm": 22, "550 nm": 24, "633 nm": 38, "650 nm": 41}, "permittivity_at_633_nm": {"ε1": 0.96, "ε2": 7.9}, "dip_in_reflectance": {"wavelength_nm": 490, "reflectance_percent": 20}, "interband_ε2": {"0.5 eV": 26, "0.75 eV": 14, "1 eV": 7.8, "1.25 eV": 8.8, "1.5 eV": 8.0, "2 eV": 7.1, "3 eV": 5.8, "5 eV": 6.3}, "colour_CIELAB": {"L*": 58, "a*": 12, "b*": 7, "C*": 14}, "sunlight_absorbed_by_an_opaque_piece_percent": 67, "daylight_through_a_10_nm_film_percent": 59, "width_of_hyperbolic_range_eV": 0.0, "absorption_of_a_small_sphere_in_water_um2_per_um3": {"400 to 700 nm": 16, "700 to 1350 nm": 7.2}, "mean_interband_ε2_from_800_to_2500_nm": 12}, "structure": {"cell": {"a": 5.029, "c": 4.772}, "sites": [["Bi", "1a", 0, 0, 0], ["Co", "1d", "1/3", "2/3", 0.5], ["Ru", "1f", "2/3", "1/3", 0.5], ["O", "6l", 0.0054, 0.3737, 0.2796]], "relaxed_in": "r²SCAN+U (U = 2.3 eV on Co)", "starting_structure": "a calculated one from the Alexandria database"}, "ground_state": {"method": "r²SCAN+U", "program": "dft", "energy_above_hull_meV_per_atom": 9, "magnetic_order": "ferromagnetic"}, "notes_on_the_results": {"notes": ["The free electrons' plasma energy is 1.63 eV (1.6 across c and 1.7 along c). The mean ε₁ first rises through zero at 0.25 eV, but with an ε₂ of 37 that is too damped to count as a plasmon. The lowest zero that is sharp, or has little loss, is the plasmon at 10.25 eV.", "Up to 8 eV, the mean ε₂ of the transitions between bands has local peaks of 12 at 1.8 eV, 6.7 at 3.2 eV and 7.0 at 6.0 eV. It is already over 1 at 0.3 eV, the lowest energy that is looked at, so no onset is given. A clear window, in which it stays under 1 just above the plasmon, is looked for only where the plasmon lies under 5 eV.", "At 633 nm, by axis, ε is 2.5 + 8.7i across c and −2.1 + 6.5i along c. Depending on the polarisation, it reflects 35% across c and 44% along c, a contrast of 8 points by the unrounded values.", "Between 0.5 and 5 eV, a small sphere of it in water absorbs with its most prominent peak at 2.04 eV, where its cross-section for each volume is 23 μm² per μm³ and ε is −0.86 + 4.8i for the polarisation that absorbs most. By 5 eV that cross-section has risen further, to 34. The sphere's plasmon needs ε₁ near −3.5 and a small ε₂.", "From 1.79 eV to 2.09 eV, ε₁ is negative for one polarisation and positive for another, and that is the widest of several such stretches. But to count as hyperbolic it has to be larger in size than ε₂ in both, and no such range is 0.05 eV wide. Within that stretch it comes nearest at 1.98 eV, where ε is 2.5 + 8.3i across c and −1.8 + 6.0i along c.", "The remaining notes are on the crystal's structure and ground state.", "The crystal comes out as a metal with its U, which suits insulators: a U favours moments, and an order of charges or orbitals that would open a gap can be missed."]}, "run_times": {"this_property": ["r²SCAN+U single point with independent-particle optics (9 atoms, 1,100 k-points, 45 empty bands, spin-polarised): 14 min on 16 vCPUs (AMD EPYC)."]}}